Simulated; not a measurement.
{"material": "amorphous SiO₂/largely crystalline HfO₂ with an oxide layer of 75% Al and 25% V", "family": "dipole layers between amorphous silica and largely crystalline hafnia", "design": {"dopant": "V", "codopant": "Al", "share": 75}, "added_cations_1e14_per_cm2": {"Al": 5.44, "V": 1.81}, "method": "Learned potentials made this structure. NEP89 quenched the two films, and PET-MAD relaxed them, and then, with every mass set to 25 u, melted the middle of the stack at 5000 K, held it at 3200 K for 4.5 ps, cooled it to 1400 K in 9 ps and then to 100 K, and relaxed it. r²SCAN at 500 eV (PAW, Γ point, dipole correction) then relaxed it for up to 12 steps, towards 0.12 eV/Å. Atoms tagged 0 stayed where the potentials put them, and those tagged 2 moved as one body. The undoped stacks' and crystalline oxides' values were calculated beforehand in the DFT code, with the same PAW files. A threshold shift is the vacuum step of a blank, which is the same stack with a layer of HfO₂, less this stack's.", "check_against_measurements": "This method missed its check: for six elements, differences between mean shifts were 0.32 V off, where 0.25 was allowed and predicting no change gives 0.44. That supports a large change's direction, and not its size. The other quantities are unchecked. Measured with Al alone, in other stacks: +40 mV for each 10¹⁴/cm² (Suarez-Segovia et al., IEEE Electron Device Letters), and +0.12 V for 0.56 nm of its oxide (Zheng et al., IEEE Transactions on Electron Devices, 2022). No measured shift was compared for V.", "limits": "There is no silicon channel, gate metal or fixed charge, and the layer was put at the interface by hand. The potentials have no explicit long-range electrostatics. PET-MAD's energies favour large dipoles more than r²SCAN's do, so it probably exaggerates differences between layers. The slab's free faces can set its gap. The melt's height is fixed by an assumed volume for each oxide, which the added thickness mostly repeats.", "note": "This is one small glass. Its step scatters from glass to glass by 0.6 to 1.2 V, depending on the layer, so only the mean of many is a prediction. A state's shares are as the DFT code divides it among the atoms, and another division would give other shares.", "zero_of_the_shifts": "The blank only adds HfO₂ to HfO₂, which should shift nothing, yet its vacuum step lies 0.26 ± 0.05 V from that of the stack with no layer, for an unknown cause. So the zero of these shifts is unsure by about that much, and those from the blank were mostly more negative than the measured ones.", "threshold_shift_of_all_cells_V": {"mean": 0.284, "standard_error": 0.077, "cells": 127, "mean_from_the_stack_with_no_layer": 0.555}, "r2SCAN": {"vacuum_step_hafnia_less_silica_eV": -1.647, "slab_gap_eV": 2.813, "highest_filled_state_shares": {"O": 0.96, "Si": 0.03, "Hf": 0.0, "Al": 0.01, "V": 0.0}, "lowest_empty_state_shares": {"O": 0.27, "Si": 0.0, "Hf": 0.04, "Al": 0.0, "V": 0.69}, "threshold_shift_V": 0.295, "largest_force_left_eV_per_angstrom": 0.396, "dopants": {"Al": {"effective_coordination_number": 3.81, "oxygen_bond_angstrom": 1.771, "share_of_its_oxygens_on_Si": 0.21, "share_of_its_oxygens_on_Hf": 0.58}, "V": {"effective_coordination_number": 3.97, "oxygen_bond_angstrom": 1.721, "share_of_its_oxygens_on_Si": 0.0, "share_of_its_oxygens_on_Hf": 0.62}}, "Si_O_Si_bridges": 46, "oxygens_on_one_Si": 4, "O_O_bonds": 0}, "structure_from_the_learned_potentials": {"cell_angstrom": [10.5, 10.5, 29.0], "elements": "O O O O Si O O Si O Si O Si O O O O O Si Si O O Si Si Si O Si O O O Si O O O Si Si O O O Si O Si O O Si O Si O O Si O O O O O Si O O O O O O Si O Si Si O O O Si O O Si O O Hf O O O O O Hf O Hf Hf O O O Hf Hf O Hf Hf O O Hf Hf O O O O O O O O O Hf O O Hf Hf O O O O O O O Hf O O O Hf Hf Hf O Hf Hf O O O Hf O O O Hf O O O Hf O Hf O Hf O Al O Al O O O O Al Al Al V O V Al O O O O O O O O", "tags": "1110101011001110101010100111111101010000011100000000000110011100111100011122121222121121222221111111221212212122121121211121112222122112211121221111111111111111111111", "positions_angstrom": [[4.045, 4.924, 11.88], [7.735, 8.451, 9.697], [9.92, 2.793, 12.117], [5.884, 2.443, 5.667], [0.787, 1.999, 11.803], [0.564, 1.267, 5.582], [7.46, 1.876, 12.114], [8.22, 1.629, 8.467], [8.657, 6.068, 9.65], [4.469, 5.029, 10.362], [4.979, 0.571, 7.432], [3.121, 4.092, 7.849], [6.584, 9.829, 11.853], [0.661, 9.415, 9.942], [0.854, 8.257, 12.307], [8.508, 2.124, 5.427], [9.118, 9.46, 11.674], [9.2, 8.319, 6.044], [1.509, 8.194, 9.238], [8.0, 7.351, 5.438], [5.773, 1.125, 9.818], [5.835, 0.018, 8.685], [7.699, 8.753, 11.304], [1.862, 1.843, 8.944], [3.276, 1.653, 5.798], [4.447, 7.755, 9.219], [8.588, 2.247, 9.897], [3.275, 4.914, 9.244], [9.862, 6.054, 11.978], [0.81, 6.713, 11.751], [7.916, 4.407, 11.495], [1.045, 6.851, 10.106], [7.012, 6.582, 7.715], [8.439, 5.927, 11.265], [3.934, 6.487, 6.336], [3.048, 8.358, 9.743], [9.583, 1.3, 7.664], [5.411, 6.386, 5.642], [4.66, 1.943, 6.616], [0.157, 7.94, 5.395], [6.974, 6.236, 6.114], [0.77, 0.42, 12.207], [3.26, 1.865, 9.823], [8.457, 2.866, 11.386], [1.915, 0.639, 7.852], [9.534, 1.0, 6.06], [1.792, 3.168, 7.981], [2.84, 7.321, 5.477], [8.152, 7.243, 8.675], [7.395, 0.229, 8.279], [2.162, 9.77, 5.591], [4.149, 7.168, 7.778], [7.429, 4.682, 5.795], [3.195, 5.057, 6.562], [1.643, 8.293, 5.974], [4.832, 1.573, 11.991], [5.094, 6.535, 10.103], [9.048, 9.944, 5.793], [7.467, 2.858, 7.709], [7.565, 7.199, 11.869], [5.31, 3.632, 10.196], [6.267, 0.868, 12.479], [4.41, 3.12, 7.706], [1.981, 0.748, 6.207], [4.717, 2.136, 10.464], [0.836, 1.99, 10.171], [5.392, 9.049, 9.09], [2.014, 2.744, 12.717], [7.337, 3.072, 6.101], [9.196, 7.953, 7.647], [1.437, 8.235, 7.571], [0.225, 9.538, 11.526], [9.058, 6.129, 17.881], [0.531, 0.546, 20.015], [2.102, 0.433, 23.177], [0.349, 6.831, 23.602], [1.122, 3.214, 15.328], [2.105, 9.679, 21.593], [7.523, 8.472, 19.951], [5.603, 9.687, 21.59], [9.101, 0.434, 23.175], [5.602, 7.16, 21.79], [9.204, 10.096, 19.52], [5.602, 0.436, 23.174], [4.076, 5.744, 19.7], [3.376, 4.128, 14.586], [5.602, 1.91, 21.784], [5.098, 4.771, 15.999], [7.353, 8.273, 22.073], [7.353, 4.391, 23.547], [5.602, 5.686, 23.178], [0.354, 3.019, 22.075], [3.853, 4.39, 23.55], [2.112, 6.771, 18.624], [7.429, 7.25, 18.344], [2.053, 4.976, 19.595], [6.185, 0.935, 14.044], [0.819, 6.829, 16.201], [3.779, 3.247, 19.954], [8.183, 3.26, 17.679], [0.352, 4.389, 23.547], [9.103, 7.155, 21.781], [0.146, 3.222, 19.848], [7.355, 6.833, 23.6], [7.292, 5.792, 19.709], [7.353, 3.023, 22.073], [2.102, 7.152, 21.787], [6.636, 3.536, 15.483], [3.851, 8.271, 22.077], [8.937, 4.501, 19.39], [7.352, 9.641, 23.548], [0.351, 9.638, 23.544], [5.373, 9.358, 15.113], [2.102, 1.902, 21.786], [5.291, 6.538, 14.945], [4.22, 0.57, 19.163], [3.85, 6.832, 23.605], [5.652, 4.444, 19.432], [9.103, 1.905, 21.786], [0.177, 8.518, 19.944], [1.584, 4.081, 17.877], [0.207, 7.325, 18.351], [3.852, 3.022, 22.075], [4.101, 7.167, 18.274], [3.792, 8.596, 19.826], [2.239, 10.084, 19.404], [2.102, 5.682, 23.179], [5.602, 4.438, 21.592], [3.851, 1.582, 23.601], [3.853, 9.64, 23.55], [1.708, 4.904, 16.133], [7.351, 1.584, 23.599], [9.1, 9.682, 21.59], [0.119, 9.807, 15.421], [5.822, 9.915, 19.506], [9.103, 4.432, 21.589], [0.352, 1.58, 23.605], [2.181, 1.473, 18.284], [1.592, 8.624, 15.77], [1.467, 9.157, 17.766], [9.102, 5.685, 23.173], [7.284, 3.319, 20.012], [0.353, 8.268, 22.072], [2.104, 4.431, 21.594], [0.556, 1.88, 18.79], [9.01, 8.926, 17.714], [5.132, 0.645, 15.34], [9.85, 0.925, 17.943], [4.816, 3.442, 17.696], [0.162, 5.762, 19.734], [3.448, 5.684, 16.72], [2.479, 2.443, 14.568], [9.474, 10.442, 16.545], [2.78, 4.485, 12.888], [4.402, 8.02, 15.092], [7.42, 0.497, 19.432], [7.357, 2.311, 16.502], [3.796, 2.184, 18.524], [5.862, 5.891, 17.65], [3.486, 1.21, 15.196], [5.984, 1.225, 16.826], [8.431, 1.187, 15.798], [2.962, 8.253, 14.213], [1.708, 5.801, 12.717], [3.552, 8.314, 16.607], [5.781, 8.474, 18.06]]}, "structure_after_r2SCAN": {"cell_angstrom": [10.5, 10.5, 29.0], "elements": "O O O O Si O O Si O Si O Si O O O O O Si Si O O Si Si Si O Si O O O Si O O O Si Si O O O Si O Si O O Si O Si O O Si O O O O O Si O O O O O O Si O Si Si O O O Si O O Si O O Hf O O O O O Hf O Hf Hf O O O Hf Hf O Hf Hf O O Hf Hf O O O O O O O O O Hf O O Hf Hf O O O O O O O Hf O O O Hf Hf Hf O Hf Hf O O O Hf O O O Hf O O O Hf O Hf O Hf O Al O Al O O O O Al Al Al V O V Al O O O O O O O O", "tags": "1110101011001110101010100111111101010000011100000000000110011100111100011122121222121121222221111111221212212122121121211121112222122112211121221111111111111111111111", "positions_angstrom": [[4.054, 4.857, 11.91], [7.704, 8.43, 9.685], [9.768, 2.66, 12.11], [5.884, 2.443, 5.667], [0.628, 1.905, 11.708], [0.564, 1.267, 5.582], [7.31, 1.804, 12.345], [8.22, 1.629, 8.467], [8.589, 6.026, 9.644], [4.45, 5.009, 10.384], [4.979, 0.571, 7.432], [3.121, 4.092, 7.849], [6.517, 9.766, 11.788], [0.589, 9.378, 9.889], [0.824, 8.157, 12.191], [8.508, 2.124, 5.427], [9.056, 9.345, 11.689], [9.2, 8.319, 6.044], [1.465, 8.163, 9.212], [8.0, 7.351, 5.438], [5.73, 1.106, 9.831], [5.835, 0.018, 8.685], [7.628, 8.678, 11.294], [1.862, 1.843, 8.944], [3.276, 1.653, 5.798], [4.414, 7.746, 9.23], [8.41, 2.126, 9.98], [3.266, 4.895, 9.254], [9.767, 6.03, 11.949], [0.731, 6.619, 11.618], [7.821, 4.333, 11.52], [0.925, 6.801, 9.976], [7.012, 6.582, 7.715], [8.343, 5.853, 11.25], [3.934, 6.487, 6.336], [2.993, 8.298, 9.768], [9.583, 1.3, 7.664], [5.411, 6.386, 5.642], [4.66, 1.943, 6.616], [0.157, 7.94, 5.395], [6.974, 6.236, 6.114], [0.661, 0.337, 12.141], [3.214, 1.884, 9.862], [8.273, 2.755, 11.469], [1.915, 0.639, 7.852], [9.534, 1.0, 6.06], [1.792, 3.168, 7.981], [2.84, 7.321, 5.477], [8.152, 7.243, 8.675], [7.395, 0.229, 8.279], [2.162, 9.77, 5.591], [4.149, 7.168, 7.778], [7.429, 4.682, 5.795], [3.195, 5.057, 6.562], [1.643, 8.293, 5.974], [4.751, 1.533, 11.998], [5.057, 6.522, 10.119], [9.048, 9.944, 5.793], [7.467, 2.858, 7.709], [7.456, 7.123, 11.838], [5.296, 3.61, 10.2], [6.103, 0.717, 12.528], [4.41, 3.12, 7.706], [1.981, 0.748, 6.207], [4.689, 2.122, 10.481], [0.738, 1.943, 10.09], [5.346, 9.055, 9.093], [1.835, 2.65, 12.586], [7.337, 3.072, 6.101], [9.196, 7.953, 7.647], [1.437, 8.235, 7.571], [0.151, 9.442, 11.469], [7.907, 5.459, 18.089], [-0.638, -0.171, 20.213], [0.908, -0.329, 23.375], [-0.844, 6.07, 23.799], [0.734, 2.976, 15.188], [0.912, 8.918, 21.791], [6.359, 7.738, 20.152], [4.409, 8.925, 21.787], [7.907, -0.327, 23.373], [4.409, 6.398, 21.988], [8.03, 9.384, 19.711], [4.408, -0.325, 23.372], [2.84, 4.987, 19.883], [3.22, 3.764, 14.394], [4.408, 1.148, 21.982], [4.181, 4.109, 16.166], [6.16, 7.512, 22.271], [6.159, 3.63, 23.744], [4.408, 4.925, 23.376], [-0.84, 2.258, 22.273], [2.66, 3.629, 23.748], [0.909, 5.868, 18.586], [6.251, 6.51, 18.566], [0.837, 4.176, 19.79], [5.744, 0.391, 14.04], [-0.354, 6.224, 16.323], [2.604, 2.478, 20.134], [7.429, 2.659, 17.937], [-0.842, 3.628, 23.744], [7.909, 6.393, 21.978], [-0.944, 2.52, 20.102], [6.162, 6.072, 23.798], [6.139, 5.067, 19.94], [6.159, 2.262, 22.27], [0.908, 6.391, 21.985], [5.898, 3.099, 15.758], [2.657, 7.51, 22.275], [7.794, 3.826, 19.626], [6.159, 8.88, 23.746], [-0.843, 8.877, 23.742], [4.347, 8.958, 15.314], [0.909, 1.141, 21.984], [4.394, 6.116, 15.468], [3.1, -0.165, 19.276], [2.656, 6.071, 23.803], [4.471, 3.694, 19.638], [7.91, 1.144, 21.984], [-0.991, 7.789, 20.144], [0.406, 3.222, 18.072], [-0.96, 6.649, 18.528], [2.658, 2.261, 22.273], [2.93, 6.404, 18.465], [2.571, 7.824, 20.011], [1.073, 9.363, 19.608], [0.908, 4.921, 23.377], [4.408, 3.676, 21.789], [2.658, 0.821, 23.799], [2.66, 8.879, 23.748], [0.578, 4.35, 16.486], [6.157, 0.822, 23.797], [7.906, 8.921, 21.788], [-0.866, 9.18, 15.628], [4.653, 9.162, 19.717], [7.909, 3.67, 21.787], [-0.842, 0.819, 23.802], [1.02, 0.709, 18.483], [0.548, 7.943, 15.977], [0.316, 8.405, 17.999], [7.908, 4.924, 23.37], [6.098, 2.586, 20.178], [-0.841, 7.507, 22.27], [0.911, 3.67, 21.792], [-0.593, 1.188, 19.0], [7.908, 8.272, 17.877], [4.537, 0.235, 15.25], [8.666, 0.241, 18.174], [3.707, 2.7, 17.855], [-0.988, 5.07, 19.943], [2.39, 4.948, 16.77], [2.132, 2.296, 14.398], [8.459, 9.81, 16.715], [2.701, 4.346, 12.782], [3.446, 7.549, 15.434], [6.232, -0.247, 19.638], [6.67, 1.797, 16.629], [2.633, 1.462, 18.675], [4.691, 5.159, 17.961], [3.016, 1.024, 15.103], [5.362, 0.687, 16.827], [7.801, 0.782, 15.858], [2.009, 7.578, 14.518], [1.642, 5.622, 12.438], [2.473, 7.746, 16.902], [4.617, 7.726, 18.281]]}, "run_times": ["melt and quench of 2 cells with the learned potential PET-MAD, 64 runs (166 atoms): 2,394 to 5,449 s each on 4 vCPUs (AMD EPYC, Intel Xeon).", "r²SCAN relaxation, 128 runs (166 atoms): 111 to 646 s each on 16 vCPUs (AMD EPYC, Intel Xeon).", "HSE06 single point, 4 runs (166 atoms): 408 to 1,117 s each on 16 vCPUs (AMD EPYC, Intel Xeon)."]}